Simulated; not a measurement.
{"subject": "3C-SiC with Pb on 6.25% of the Si sites (3.0×10²¹ cm⁻³)", "series": ["Dopants on 6.25% of the Si sites of 3C-SiC (3.0×10²¹ cm⁻³)", "Pb on Si in 3C-SiC"], "host": {"name": "3C-SiC", "space_group": "F-43m", "conventional_vectors_ang": {"a": [4.357, 0.0, 0.0], "b": [0.0, 0.0, 4.357], "c": [0.0, -4.357, 0.0]}, "about": "Its lattice was relaxed beforehand in our DFT code, with r²SCAN.", "conduction_edge_at": "X", "valence_edge_at": "Γ"}, "cell": {"about": "One neutral dopant in a periodic cell with the undoped lattice, so the dopants form an ordered array, all of them substitutional, with no pairs, clusters or compensating defects. It doesn't show whether so much can be dissolved, or how much of it would be active in a real sample. In particular, one neutral dopant can't form a negative DX centre by taking another's electron.", "formula": "Si15C16Pb", "nearest_dopants_apart_ang": 7.5, "vectors_ang": [[-4.357, 4.357, 4.357], [4.357, -4.357, 4.357], [4.357, 4.357, -4.357]]}, "structure": {"method": "r²SCAN in VASP 6.6.1 (our patched build), on a k-mesh of 4×4×4, shifted off Γ, with our own optimiser. PBEsol first relaxed 6 starts with no symmetry in a cell of 64 atoms: the dopant on its site, with its neighbours moved out or in, with a bond broken in either of two ways, and shaken. r²SCAN then relaxed the lowest few there, each with the symmetry that it nearly had, and the best once more with no symmetry and a bond stretched. The lowest, and up to three others that might be lower at this concentration, were then relaxed in this cell. A form with less symmetry is taken only if it's lower by about 0.03 eV. In r²SCAN, a dopant whose valence differs from the replaced atom's began with a moment, and unless one is given lost it, or was lower without it. A hybrid's own relaxation, which wasn't run, might trap a carrier that this leaves free.", "site": "Si site, beside 4 C", "point_group": "-43m", "keeps_the_site's_symmetry": true, "dopant's_move_ang": 0.0, "bonds_ang": ["C 2.143", "C 2.143", "C 2.143", "C 2.143"], "the_replaced_atom's_bonds_ang": ["C 1.887", "C 1.887", "C 1.887", "C 1.887"], "atoms_near_the_dopant_ang": ["Pb 0.000 0.000 0.000", "C 1.237 -1.237 -1.237", "C -1.237 -1.237 1.237", "C -1.237 1.237 -1.237", "C 1.237 1.237 1.237", "Si -0.015 -2.213 2.213", "Si -0.015 2.213 -2.213", "Si -2.213 -0.015 2.213", "Si 2.212 2.212 0.015", "Si 2.212 0.015 2.212", "Si -2.213 2.213 -0.015", "Si 0.015 2.212 2.212", "Si 0.015 -2.213 -2.213", "Si 2.213 -0.015 -2.213", "Si 2.213 -2.213 -0.015", "Si -2.213 0.015 -2.213", "Si -2.213 -2.213 0.015", "C 1.067 -3.261 1.067", "C -3.261 -1.067 -1.067", "C 1.067 1.067 -3.261", "C 3.261 1.067 -1.067", "C 3.261 -1.067 1.067", "C 1.067 3.261 -1.067", "C 1.067 -1.067 3.261", "C -3.261 1.067 1.067", "C -1.067 3.261 1.067", "C -1.067 1.067 3.261", "C -1.067 -1.067 -3.261", "C -1.067 -3.261 -1.067"]}, "lattice_strain": {"method": "r²SCAN in VASP 6.6.1 (our patched build): the doped cell's stress, less the undoped cell's and corrected for the plane waves' cutoff and the forces left on its atoms, over the host's stiffness. This is the strain that would free the cell, to first order, averaged over the dopant's orientations. It includes the free carriers' own effect. The bands below are at the undoped lattice, and the gap's further change is the undoped host's under this strain, in r²SCAN.", "known_error": "Against measured lattices, for 17 dopants in Si, Ge, diamond, GaAs, GaSb and two oxides, the median error in the strain over the dopants' density was 0.25 Å³, or 9%, with every sign right, which passed our check. In those oxides, Nb's in SrTiO₃ was 1% too large, and Sn's in In₂O₃ 37% too small. It has no layered host.", "mean_linear_strain_percent": 1.279, "linear_strain_over_the_dopants'_density_ang3": 4.23, "gap's_further_change_eV": 0.025}, "bands": {"method": "Each method is a self-consistent run in VASP 6.6.1 (our patched build) on the structure above, with a Gaussian smearing of 0.08 eV and no spin–orbit coupling. Our own script unfolds its orbitals by projecting them on the host's Bloch states. A doped cell's band edge is where most of the weight of the host's edge state has gone, so the dopant's own states may lie in the gap beyond it. Where the dopant splits degenerate states, an edge or valley is the mean of those that fold onto one k-point of the cell. Changes are from the same cell with no dopant, and an edge's own shift is against the mean potential at the cores of the host's atoms beyond the dopant's neighbours. A share on an atom is that of the weight within all the atoms' spheres. Carriers count as free where over half of their orbital (or 35%, if that gives a whole number of them) lies on the host's few states nearest the edge, or nearly all on its nearest dozen, and the edge itself holds some. Two filled orbitals that share one such state evenly count as one. The plane waves reach 430 eV, with the PAW files C_GW, Pb_d_GW and Si_GW. HSE06 takes Pb_d for the dopant. Levels are from the doped cell's valence edge, and their ranges are over the k-points that were run. The dopant's own are the states with over a quarter of their weight on it, within the energies that were looked at.", "known_error": "For 11 isovalent dopants in tetrahedral hosts and In₂O₃, HSE06's change of gap, with the lattice free, always had the measured sign, and a median error of 0.02 eV, or 18% (15 to 34% in the meta-GGAs). It missed our check on the differences between one host's dopants. In our tests on F in ZnO and Al in Si, a cutoff of 620 eV with finer grids moved the meta-GGAs' change of gap, Fermi level and mass by at most 1%. For Al in 54 atoms of Si, a finer k-mesh moved HSE06's by 3%, 1% and under 1%. The array's shape matters. For 147 dopants in two shapes of cell, scaled to one concentration, r²SCAN's change of gap differed by a median of 0.012 eV (28% of it), and for one in ten by over 0.04 eV, or more than its own size.", "HSE06, a screened hybrid": {"k_mesh": "3×3×3, through Γ", "spin": "It was run without spin.", "outcome": "It gives no free carriers.", "undoped_gap_eV": 2.223, "gap_change_eV": 0.054, "conduction_edge": {"shift_eV": 0.107, "weight_kept_percent": 92, "on_the_dopant_percent": 6.0}, "valence_edge": {"shift_eV": 0.052, "weight_kept_percent": 81, "on_the_dopant_percent": 6.4, "split_between": [{"shift_eV": -0.844, "weight_percent": 11}, {"shift_eV": 0.052, "weight_percent": 81}]}, "gap_between_the_cell's_filled_and_empty_bands_at_the_k_points_run_eV": 2.278, "conduction_band_at_the_level_that_one_electron_for_each_dopant_would_reach": {"slope_over_the_undoped_band's": 0.97, "at_each_pair_of_k_points": [0.96, 0.97], "with_only_the_seven_nearest_put_down_to_the_array": 0.96, "with_the_array's_own_slowing": 0.96, "weight_kept_percent": 95, "on_the_dopant_percent": 5.8, "mostly_in_its_shell": "d", "on_the_replaced_atom_when_undoped_percent": 4.7}}, "r²SCAN, a meta-GGA": {"k_mesh": "6×6×6, shifted off Γ", "spin": "It was run without spin.", "outcome": "It gives no free carriers.", "undoped_gap_eV": 1.72, "gap_change_eV": 0.077, "conduction_edge": {"shift_eV": 0.123, "weight_kept_percent": 91, "on_the_dopant_percent": 6.2}, "valence_edge": {"shift_eV": 0.046, "weight_kept_percent": 81, "on_the_dopant_percent": 6.3, "split_between": [{"shift_eV": -0.829, "weight_percent": 10}, {"shift_eV": 0.046, "weight_percent": 81}]}, "gap_between_the_cell's_filled_and_empty_bands_at_the_k_points_run_eV": 1.797, "conduction_band_at_the_level_that_one_electron_for_each_dopant_would_reach": {"slope_over_the_undoped_band's": 0.97, "at_each_pair_of_k_points": [0.96, 0.97], "with_only_the_seven_nearest_put_down_to_the_array": 0.96, "with_the_array's_own_slowing": 0.95, "weight_kept_percent": 94, "on_the_dopant_percent": 6.3, "mostly_in_its_shell": "d", "on_the_replaced_atom_when_undoped_percent": 4.7}, "dopant's_own_levels": [{"shell": "s", "lies": "in the conduction band", "mean_eV": 4.53, "range_eV": [3.95, 4.92], "filled_percent": 0, "on_the_dopant_percent": 32}], "energies_looked_at_eV": [-0.8, 5.3]}, "TASK, a meta-GGA made for band gaps": {"k_mesh": "6×6×6, shifted off Γ", "spin": "It was run without spin.", "outcome": "It gives no free carriers.", "undoped_gap_eV": 1.99, "gap_change_eV": 0.083, "conduction_edge": {"shift_eV": 0.138, "weight_kept_percent": 92, "on_the_dopant_percent": 6.4}, "valence_edge": {"shift_eV": 0.056, "weight_kept_percent": 82, "on_the_dopant_percent": 6.2, "split_between": [{"shift_eV": -0.881, "weight_percent": 10}, {"shift_eV": 0.056, "weight_percent": 82}]}, "gap_between_the_cell's_filled_and_empty_bands_at_the_k_points_run_eV": 2.072, "conduction_band_at_the_level_that_one_electron_for_each_dopant_would_reach": {"slope_over_the_undoped_band's": 0.96, "at_each_pair_of_k_points": [0.96, 0.97], "with_only_the_seven_nearest_put_down_to_the_array": 0.95, "with_the_array's_own_slowing": 0.95, "weight_kept_percent": 94, "on_the_dopant_percent": 6.4, "mostly_in_its_shell": "d", "on_the_replaced_atom_when_undoped_percent": 4.7}, "dopant's_own_levels": [{"shell": "s", "lies": "in the conduction band", "mean_eV": 4.77, "range_eV": [4.29, 5.18], "filled_percent": 0, "on_the_dopant_percent": 34}], "energies_looked_at_eV": [-0.9, 5.6]}, "LAK, a meta-GGA made for gaps and bonding": {"k_mesh": "6×6×6, shifted off Γ", "spin": "It was run without spin.", "outcome": "It gives no free carriers.", "undoped_gap_eV": 2.134, "gap_change_eV": 0.012, "conduction_edge": {"shift_eV": 0.097, "weight_kept_percent": 92, "on_the_dopant_percent": 6.1}, "valence_edge": {"shift_eV": 0.085, "weight_kept_percent": 79, "on_the_dopant_percent": 7.2, "split_between": [{"shift_eV": -0.804, "weight_percent": 13}, {"shift_eV": 0.085, "weight_percent": 79}]}, "gap_between_the_cell's_filled_and_empty_bands_at_the_k_points_run_eV": 2.145, "conduction_band_at_the_level_that_one_electron_for_each_dopant_would_reach": {"slope_over_the_undoped_band's": 0.97, "at_each_pair_of_k_points": [0.97, 0.97], "with_only_the_seven_nearest_put_down_to_the_array": 0.96, "with_the_array's_own_slowing": 0.96, "weight_kept_percent": 94, "on_the_dopant_percent": 6.2, "mostly_in_its_shell": "d", "on_the_replaced_atom_when_undoped_percent": 4.8}, "dopant's_own_levels": [{"shell": "s", "lies": "in the conduction band", "mean_eV": 4.78, "range_eV": [4.25, 5.23], "filled_percent": 0, "on_the_dopant_percent": 33}], "energies_looked_at_eV": [-0.9, 5.6]}, "agreement": "The methods agree on the number of free carriers. At the undoped lattice the gap widens in HSE06, r²SCAN, TASK and LAK."}, "run_times": ["PBEsol relaxation of a doped cell in VASP, 6 runs (64 atoms): 104 to 229 s each on 8 vCPUs (AMD EPYC, Intel Xeon).", "r²SCAN relaxation of a doped cell in VASP, 2 runs (32 to 64 atoms): 400 to 486 s each on 8 vCPUs (AMD EPYC, Intel Xeon).", "r²SCAN relaxation of a doped cell in VASP (64 atoms): 1,067 s on 16 vCPUs (Intel Xeon).", "r²SCAN stress of the doped cell in VASP (32 atoms): 196 s on 8 vCPUs (AMD EPYC).", "r²SCAN stress of the undoped cell in VASP (32 atoms): 257 s on 8 vCPUs (AMD EPYC).", "r²SCAN bands of the doped cell in VASP (32 atoms): 175 s on 8 vCPUs (AMD EPYC).", "r²SCAN bands of the undoped cell in VASP (32 atoms): 164 s on 16 vCPUs (AMD EPYC).", "TASK bands of the doped cell in VASP (32 atoms): 279 s on 8 vCPUs (Intel Xeon).", "TASK bands of the undoped cell in VASP (32 atoms): 177 s on 16 vCPUs (AMD EPYC).", "LAK bands of the doped cell in VASP (32 atoms): 182 s on 8 vCPUs (AMD EPYC).", "LAK bands of the undoped cell in VASP (32 atoms): 144 s on 16 vCPUs (AMD EPYC).", "HSE06 bands of the doped cell in VASP (32 atoms): 509 s on 32 vCPUs (Intel Xeon).", "HSE06 bands of the undoped cell in VASP (32 atoms): 540 s on 32 vCPUs (Intel Xeon)."]}